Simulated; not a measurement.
{"formula": "C6H11NO", "space_group": "C2/c", "property": "effective masses", "method": {"name": "r²SCAN+rVV10 without spin–orbit coupling or phonons, as the bare bands' conductivity masses, averaged over each edge's carriers at 300 K", "program": "The DFT code and BoltzTraP2 26.3.1"}, "notes": ["A carrier's mass is the harmonic mean over directions.", "The distance to the next band is the least at one k-point, among the states within 0.1 eV of the edge.", "A density-of-states mass gives the effective density of states at 300 K, and can lie under the conductivity mass where a band isn't parabolic.", "Coordinates of k are in the reciprocal axes of the conventional cell.", "The remaining notes are on the crystal's structure and ground state.", "In a crystal of molecules, the gap in r²SCAN+rVV10 was typically 35 to 45% narrower than by G₀W₀ in our tests."], "caution": "Some of these results are doubtful; see the notes after them.", "values": {"electron_mass_mₑ": 2.0, "electron_masses_by_direction_mₑ": {"at 32° from the normal to the ab plane": 1.2, "along b": 3.1, "at 32° from a": 3.2}, "electron_density_of_states_mass_mₑ": 2.0, "effective_density_of_conduction_states_at_300_K_per_cm3": 7.2e+19, "conduction_bottom_at": "zone-boundary point k = (1, 0, 0)", "distance_to_the_next_conduction_band_eV": 0.17, "hole_mass_mₑ": 7.2, "hole_masses_by_direction_mₑ": {"at 8° from the normal to the ab plane": 5.0, "at 8° from a": 8.1, "along b": 11}, "hole_density_of_states_mass_mₑ": 5.9, "effective_density_of_valence_states_at_300_K_per_cm3": 3.6e+20, "valence_top_at": "Γ", "distance_to_the_next_valence_band_eV": 0.02}, "structure": {"cell": {"a": 18.391, "b": 7.46, "c": 9.505, "beta": 110.78}, "sites": [["C", "8f", 0.0407, 0.2422, 0.0957], ["C", "8f", 0.0731, 0.3212, 0.9818], ["C", "8f", 0.09, 0.0884, 0.1898], ["C", "8f", 0.1519, 0.413, 0.0516], ["C", "8f", 0.1576, 0.1539, 0.3227], ["C", "8f", 0.2159, 0.2871, 0.1473], ["H", "8f", 0.0182, 0.1924, 0.463], ["H", "8f", 0.0311, 0.4169, 0.9102], ["H", "8f", 0.0355, 0.3476, 0.1718], ["H", "8f", 0.0551, 0.0048, 0.2353], ["H", "8f", 0.0786, 0.2129, 0.9081], ["H", "8f", 0.111, 0.0047, 0.1175], ["H", "8f", 0.1475, 0.4726, 0.6205], ["H", "8f", 0.1698, 0.4676, 0.9619], ["H", "8f", 0.2136, 0.1614, 0.0863], ["H", "8f", 0.2272, 0.1531, 0.8328], ["H", "8f", 0.2419, 0.2063, 0.6118], ["O", "8f", 0.1612, 0.1222, 0.4539], ["N", "8f", 0.2128, 0.249, 0.2956]], "relaxed_in": "r²SCAN+rVV10", "starting_structure": "a measured one from the Crystallography Open Database"}, "ground_state": {"method": "r²SCAN+rVV10", "program": "dft", "energy_above_hull_meV_per_atom": 86, "magnetic_order": "none"}, "notes_on_the_results": {"notes": ["The remaining notes are on the crystal's structure and ground state.", "Its volume ends 8% smaller than in the measured structure from which it began. The calculation leaves out thermal and zero-point expansion."], "on_the_method": {"known_error": "We have no test on crystals of molecules or on bands as narrow as its holes', whose masses depend strongly on the functional, and whose real carriers often hop as small polarons."}}, "run_times": {"this_property": ["r²SCAN+rVV10 single point with band energies, 5 runs (76 atoms, 16 k-points): from 20 s (bands at 31 k-points) to 72 s (bands at 320 k-points) on 16 vCPUs (AMD EPYC), summing to 4.5 min.", "BoltzTraP2, band interpolation and Boltzmann transport (76 atoms, 9 bands, 380 irreducible k-points): 4 s on 4 vCPUs (AMD EPYC).", "Together these used 72 vCPU-minutes."]}}